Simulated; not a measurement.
{"formula": "PbTe", "space_group": "Fm-3m", "property": "the electronic and static permittivities, Born charges and optical vibrations at Γ", "method": {"name": "the dielectric response, starting from the crystal as relaxed in revPBE+D3", "program": "our DFT code", "run_in": "revPBE+D3", "as_run": ["Our DFT code calculated the response to a field and the vibrations at Γ by perturbation theory in revPBE+D3, for the relaxed crystal. The k-mesh may be coarse for the vibrations. It wasn't refined further, since a small error in their forces would change the static permittivity by under 4%."], "by_quantity": ["birefringence: revPBE+D3, of the electrons alone, at long wavelengths; in size", "refractive index: revPBE+D3, of the electrons alone, at long wavelengths"], "in_general": "Perturbation theory gives the electronic permittivity and, except in most magnets, the Born charges. Where it can't take the ground state's functional, another stands in. Harmonic vibrations give the ions' part. Against measurements, r²SCAN's electronic permittivity was typically 5% off (HSE06's 2%), at worst 31% high or 66% low, and the top frequency 3%. Across 120 crystals, r²SCAN's static permittivity was typically 4% off below 20, and 21% above. Our DFT code gives the electrons' response and force constants. A repeat uses VASP. Our own scripts take slopes where runs give only forces or Berry phases, impose symmetry and sum rules, find the modes, and apply Gonze and Lee's formulas."}, "notes": ["Our DFT code calculated the response to a field and the vibrations at Γ by perturbation theory in revPBE+D3, for the relaxed crystal. The k-mesh may be coarse for the vibrations. It wasn't refined further, since a small error in their forces would change the static permittivity by under 4%."], "caution": "Some of these results are doubtful; see the notes after them.", "structure": {"cell": {"a": 6.44}, "sites": [["Pb", "4a", 0, 0, 0], ["Te", "4b", 0.5, 0.5, 0.5]], "relaxed_in": "revPBE+D3", "starting_structure": "a measured one from the Crystallography Open Database"}, "values": {"electronic_permittivity": 28.1, "static_permittivity": 147.1, "refractive_index": 5.301, "birefringence": 0, "lowest_optical_vibration_at_Γ_in_cm⁻¹": 51, "highest_vibration_at_Γ_without_the_longitudinal_shift_in_cm⁻¹": 51, "highest_vibration_at_Γ_with_the_longitudinal_shift_in_cm⁻¹": 118}, "notes_on_the_results": {"notes": ["Electronic permittivity ε∞, with the ions held: 28.10. Well below the gap and above the vibrations, the mean gives a refractive index of 5.301. In revPBE+D3, whose gaps are usually too narrow, the least direct gap is only 0.75 eV, and spin–orbit coupling is left out, so the index and the figures that follow from it may be far off.", "Born charges in e, as means over directions: Pb +5.81, Te −5.81.", "Static permittivity, with the ions free and the cell held: 147. The ions' part comes from the vibration at 51 cm⁻¹, whose kinetic energy is 62% Te and 38% Pb.", "Optical vibrations at Γ, without the longitudinal shift, in cm⁻¹: 51* (×3). Those marked * are infrared-active. With the field that a long polar wave brings, the highest frequency in any direction is 118 cm⁻¹."], "on_the_method": {"caveats": ["In revPBE+D3, whose gaps are usually too narrow, the least direct gap is only 0.75 eV, and spin–orbit coupling is left out, so the index and the figures that follow from it may be far off."]}}, "run_times": {"this_calculation": ["Our DFT code, revPBE+D3 DFPT Γ-point phonons, permittivity and Born charges with their ground state (2 atoms, 8×8×8 k-mesh, 10×10×10 k-mesh for the field's response in a reduced basis): 79 s on 4 vCPUs (Intel Xeon)."]}}